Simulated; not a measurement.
{"material": "amorphous Hf₀.₉Al₀.₁O₁.₁₉N₀.₅₁ on monolayer MoS₂", "family": "amorphous insulators on monolayer channels", "design": {"channel": "MoS2", "host": "Hf", "guest": "Al", "share": 0.1, "nitrogen": 0.3}, "what": "one cell of amorphous Hf₀.₉Al₀.₁O₁.₁₉N₀.₅₁", "formula": "Al4Hf35N20O46", "method": "Quenched from the melt with the learned potential PET-MAD, which also gave the vibrations, and relaxed with its cell in r²SCAN (our DFT code). The gap with vibrations is from one snapshot, so its difference from the gap at rest is noisy. A gap is at Γ. It passes over one filled level for every 20 anions, and up to as many empty ones that are spread over fewer than ten atoms. The optical permittivity is from r²SCAN in VASP.", "check_against_measurements": {"summary": "This method failed its check, against 20 barriers for holes by photoemission on MoS₂ and WS₂ of one or more layers. A change of insulator was 1.31 eV off (root mean square), where 0.5 was allowed and predicting no change gives 1.28. The values were 1.0 eV off, and the worst, one each of TiO₂ and ZnO, 2.5 eV. Three changes of channel on silica were 0.95 eV off, against 0.57. Six conduction edges by internal photoemission were from 0.4 eV too low to 1.4 eV too high. These figures are from before hydrogen was tethered to the anions in the melt. The channel's gap, which the barrier for electrons subtracts, is unchecked, as are the density, the permittivity and the bonds.", "properties": {}}, "caveats": ["By our own rule, a cell is partly crystallised if its cations' strongest Bragg peak is over half a perfect crystal's. Glassy ones have 0.15 to 0.4 of it, and some lie between.", "The hybrid's gaps of these glasses can miss those of real films by about 2 eV either way. Silica's is 9.9 eV against a measured 8.9 (Afanas'ev and Stesmans, 2000)."], "quench_ps": 13.8, "partly_crystallised": false, "density_g_cm3": 9.168, "optical_permittivity_zz": 5.033, "gap_ev": {"r2scan": 3.438, "hse06": 4.289, "dielectric_dependent_pbe0": 4.617, "dielectric_dependent_pbe0_with_vibrations": 4.468}, "cations": {"Al": {"anions_around": 4.0, "median_bond_angstrom": 1.833}, "Hf": {"anions_around": 6.286, "median_bond_angstrom": 2.133}}, "largest_force_left_ev_angstrom": 0.041, "structure_from_learned_potential": {"lattice_angstrom": [[11.015, 0.0, 0.0], [0.0, 11.015, 0.0], [0.0, 0.0, 11.015]], "sites_fractional": [["Hf", 0.1222, 0.1138, 0.8504], ["O", 0.1156, 0.2248, 0.0112], ["O", 0.0945, 0.7364, 0.9988], ["Hf", 0.3489, 0.0963, 0.5789], ["Hf", 0.4244, 0.7245, 0.1368], ["O", 0.9577, 0.8977, 0.3403], ["N", 0.5276, 0.7661, 0.5475], ["Hf", 0.1836, 0.6461, 0.3421], ["N", 0.3405, 0.3178, 0.1629], ["O", 0.3438, 0.6354, 0.9815], ["O", 0.7598, 0.6336, 0.5246], ["O", 0.5483, 0.1127, 0.6005], ["N", 0.2106, 0.7897, 0.4665], ["N", 0.927, 0.0619, 0.5272], ["Hf", 0.2729, 0.9339, 0.3551], ["Al", 0.4332, 0.5614, 0.3464], ["Hf", 0.2634, 0.4719, 0.0804], ["O", 0.6239, 0.4502, 0.6179], ["Hf", 0.684, 0.6127, 0.1768], ["Hf", 0.741, 0.2818, 0.2316], ["N", 0.1497, 0.5022, 0.9168], ["Hf", 0.0201, 0.0908, 0.3736], ["Hf", 0.6012, 0.273, 0.6776], ["Hf", 0.0923, 0.8995, 0.5899], ["O", 0.196, 0.7897, 0.7136], ["O", 0.762, 0.219, 0.0505], ["O", 0.816, 0.5859, 0.0425], ["Hf", 0.8571, 0.7365, 0.7534], ["N", 0.3246, 0.5852, 0.2233], ["N", 0.2902, 0.1477, 0.7744], ["N", 0.6101, 0.2368, 0.8576], ["O", 0.0652, 0.2598, 0.3469], ["Hf", 0.3807, 0.0028, 0.8781], ["Hf", 0.6502, 0.8236, 0.9351], ["N", 0.424, 0.6278, 0.7402], ["Hf", 0.9336, 0.2713, 0.0074], ["O", 0.5701, 0.1992, 0.1645], ["N", 0.665, 0.7824, 0.7515], ["N", 0.5444, 0.6607, 0.2907], ["Hf", 0.2583, 0.1558, 0.1144], ["Al", 0.3224, 0.32, 0.7825], ["O", 0.9096, 0.3451, 0.1704], ["Al", 0.4526, 0.5457, 0.8842], ["Hf", 0.6033, 0.634, 0.6569], ["Hf", 0.3045, 0.409, 0.522], ["Hf", 0.5163, 0.0142, 0.1487], ["O", 0.4177, 0.9691, 0.4647], ["Hf", 0.7401, 0.1064, 0.4607], ["N", 0.5851, 0.6887, 0.0441], ["N", 0.0926, 0.5091, 0.1652], ["Hf", 0.5927, 0.9288, 0.6577], ["Hf", 0.001, 0.5684, 0.0193], ["Hf", 0.4516, 0.2576, 0.3078], ["Hf", 0.5851, 0.8275, 0.3763], ["O", 0.3982, 0.9284, 0.7], ["O", 0.2167, 0.4105, 0.6886], ["O", 0.6021, 0.4784, 0.9165], ["O", 0.6293, 0.2395, 0.3811], ["O", 0.0466, 0.9965, 0.7398], ["N", 0.1831, 0.0354, 0.4921], ["O", 0.9593, 0.4638, 0.6027], ["O", 0.4398, 0.8692, 0.255], ["O", 0.9949, 0.6252, 0.3634], ["N", 0.3814, 0.394, 0.9212], ["O", 0.4196, 0.1303, 0.0108], ["N", 0.7752, 0.2546, 0.5981], ["O", 0.7006, 0.9275, 0.5016], ["O", 0.333, 0.2339, 0.4546], ["Hf", 0.0405, 0.4396, 0.7609], ["N", 0.211, 0.9942, 0.9733], ["O", 0.9043, 0.1283, 0.8888], ["Hf", 0.8999, 0.1392, 0.6849], ["O", 0.8299, 0.809, 0.9141], ["O", 0.3748, 0.0889, 0.2505], ["O", 0.1667, 0.4673, 0.4147], ["O", 0.0399, 0.2534, 0.7487], ["O", 0.4543, 0.4163, 0.3988], ["O", 0.57, 0.9811, 0.852], ["O", 0.4215, 0.3198, 0.6543], ["O", 0.2069, 0.8015, 0.22], ["O", 0.9431, 0.9576, 0.0926], ["O", 0.8212, 0.4165, 0.3641], ["O", 0.0115, 0.6374, 0.7951], ["Hf", 0.8765, 0.7457, 0.4215], ["Hf", 0.8154, 0.9474, 0.2174], ["O", 0.7545, 0.0337, 0.732], ["N", 0.9091, 0.4197, 0.9066], ["O", 0.6345, 0.4257, 0.1585], ["N", 0.757, 0.7698, 0.2777], ["Hf", 0.1078, 0.8975, 0.0954], ["O", 0.6348, 0.9905, 0.2882], ["Hf", 0.0086, 0.4234, 0.3119], ["Hf", 0.3506, 0.7461, 0.605], ["Hf", 0.194, 0.6733, 0.8592], ["Al", 0.7615, 0.504, 0.909], ["N", 0.8383, 0.1203, 0.2995], ["O", 0.4432, 0.8875, 0.0226], ["O", 0.9361, 0.8008, 0.5944], ["O", 0.7707, 0.5752, 0.7655], ["Hf", 0.7189, 0.0967, 0.9075], ["O", 0.1517, 0.0374, 0.2271], ["O", 0.686, 0.9734, 0.0553], ["Hf", 0.5317, 0.3175, 0.0105], ["Hf", 0.7954, 0.4425, 0.5414], ["O", 0.3441, 0.5947, 0.482]]}, "structure_after_r2scan": {"lattice_angstrom": [[11.019, 0.18, -0.034], [0.18, 11.127, -0.017], [-0.034, -0.017, 10.892]], "sites_fractional": [["Hf", 0.1264, 0.1188, 0.8458], ["O", 0.1158, 0.2275, 0.0088], ["O", 0.101, 0.7401, 0.9916], ["Hf", 0.3443, 0.0913, 0.5773], ["Hf", 0.4231, 0.724, 0.1367], ["O", 0.9547, 0.8905, 0.3456], ["N", 0.5266, 0.7651, 0.5513], ["Hf", 0.1823, 0.645, 0.3381], ["N", 0.3291, 0.3151, 0.1704], ["O", 0.3451, 0.6342, 0.9813], ["O", 0.7594, 0.6352, 0.5315], ["O", 0.5455, 0.1125, 0.5988], ["N", 0.2084, 0.7925, 0.4591], ["N", 0.9285, 0.0542, 0.5265], ["Hf", 0.2737, 0.9334, 0.3501], ["Al", 0.4337, 0.5594, 0.3485], ["Hf", 0.2625, 0.4705, 0.0825], ["O", 0.6254, 0.4506, 0.6191], ["Hf", 0.6842, 0.6086, 0.1843], ["Hf", 0.7422, 0.2822, 0.2336], ["N", 0.1502, 0.5042, 0.9155], ["Hf", 0.0207, 0.0993, 0.373], ["Hf", 0.6003, 0.2716, 0.673], ["Hf", 0.0824, 0.9041, 0.5815], ["O", 0.1909, 0.7892, 0.7082], ["O", 0.7585, 0.2276, 0.0464], ["O", 0.8161, 0.5822, 0.0492], ["Hf", 0.8542, 0.7318, 0.7519], ["N", 0.3257, 0.5834, 0.2223], ["N", 0.2943, 0.1528, 0.7724], ["N", 0.6108, 0.2315, 0.8531], ["O", 0.0495, 0.2681, 0.3779], ["Hf", 0.386, 0.0048, 0.8779], ["Hf", 0.65, 0.8218, 0.9407], ["N", 0.4169, 0.6294, 0.7408], ["Hf", 0.9326, 0.2738, 0.0068], ["O", 0.5705, 0.1988, 0.1659], ["N", 0.6613, 0.7815, 0.7558], ["N", 0.5414, 0.6599, 0.2955], ["Hf", 0.2591, 0.1562, 0.1129], ["Al", 0.3253, 0.3226, 0.7839], ["O", 0.9176, 0.3326, 0.1777], ["Al", 0.4516, 0.5425, 0.8841], ["Hf", 0.5999, 0.6326, 0.6619], ["Hf", 0.3038, 0.4103, 0.5221], ["Hf", 0.5197, 0.0149, 0.1506], ["O", 0.4183, 0.9622, 0.4638], ["Hf", 0.7392, 0.0995, 0.4598], ["N", 0.5866, 0.6874, 0.0485], ["N", 0.089, 0.5157, 0.1649], ["Hf", 0.591, 0.9265, 0.6574], ["Hf", 0.0015, 0.5778, 0.0142], ["Hf", 0.4493, 0.256, 0.3095], ["Hf", 0.5826, 0.8258, 0.3786], ["O", 0.3958, 0.9304, 0.6994], ["O", 0.2138, 0.4091, 0.6883], ["O", 0.6039, 0.4764, 0.9146], ["O", 0.6314, 0.2394, 0.3827], ["O", 0.0538, 0.0019, 0.7351], ["N", 0.1836, 0.0362, 0.4882], ["O", 0.9571, 0.4616, 0.5966], ["O", 0.4433, 0.8707, 0.2512], ["O", 0.9932, 0.6238, 0.3659], ["N", 0.3849, 0.3935, 0.9254], ["O", 0.4218, 0.1307, 0.0118], ["N", 0.7757, 0.2537, 0.5921], ["O", 0.7016, 0.9213, 0.5045], ["O", 0.3336, 0.2347, 0.4602], ["Hf", 0.039, 0.4402, 0.7589], ["N", 0.2165, 0.9983, 0.9715], ["O", 0.9069, 0.1295, 0.8888], ["Hf", 0.9005, 0.1405, 0.6836], ["O", 0.8313, 0.7984, 0.9182], ["O", 0.3751, 0.0894, 0.2521], ["O", 0.168, 0.469, 0.4095], ["O", 0.0368, 0.2556, 0.7472], ["O", 0.4524, 0.4142, 0.3983], ["O", 0.5746, 0.9828, 0.8504], ["O", 0.4256, 0.3343, 0.6585], ["O", 0.215, 0.8036, 0.2116], ["O", 0.9439, 0.9499, 0.0922], ["O", 0.8136, 0.4294, 0.3572], ["O", 0.0124, 0.6355, 0.7892], ["Hf", 0.8729, 0.7431, 0.4257], ["Hf", 0.8186, 0.9415, 0.2198], ["O", 0.7581, 0.0354, 0.7294], ["N", 0.9123, 0.4231, 0.9088], ["O", 0.6324, 0.4241, 0.1597], ["N", 0.7534, 0.7683, 0.2794], ["Hf", 0.1126, 0.8989, 0.0874], ["O", 0.636, 0.9903, 0.294], ["Hf", 0.0053, 0.4302, 0.3152], ["Hf", 0.3462, 0.7502, 0.6013], ["Hf", 0.2002, 0.6698, 0.8519], ["Al", 0.7616, 0.5056, 0.9128], ["N", 0.838, 0.1163, 0.2976], ["O", 0.4521, 0.8877, 0.0194], ["O", 0.9339, 0.8007, 0.5972], ["O", 0.7705, 0.5739, 0.7679], ["Hf", 0.7238, 0.0936, 0.9063], ["O", 0.149, 0.0408, 0.2246], ["O", 0.6895, 0.9744, 0.0569], ["Hf", 0.5411, 0.3151, 0.0073], ["Hf", 0.7924, 0.441, 0.5395], ["O", 0.3406, 0.5953, 0.4823]]}, "run_times": ["r²SCAN and HSE06 on the channel in our DFT code, 2 runs (3 to 12 atoms): 8 to 30 s each on 16 vCPUs (AMD EPYC, Intel Xeon).", "melt, quench and vibrations of the glass with PET-MAD, 6 runs (105 atoms): 884 to 3,028 s each on 4 vCPUs (AMD EPYC, Intel Xeon).", "r²SCAN relaxation of the glass in our DFT code, 6 runs (105 atoms): 165 to 512 s each on 16 vCPUs (AMD EPYC, Intel Xeon).", "levels of the glass in our DFT code, once with HSE06 and twice with dielectric-dependent PBE0, 6 runs (105 atoms): 536 to 952 s each on 16 vCPUs (AMD EPYC, Intel Xeon).", "melt and quench of the film with PET-MAD, 16 runs (122 atoms): 1,009 to 1,799 s each on 4 vCPUs (AMD EPYC, Intel Xeon).", "relaxation of the sheet on the film with PET-MAD and D3, 16 runs (158 atoms): 444 to 797 s each on 4 vCPUs (AMD EPYC).", "r²SCAN+rVV10 relaxation of the stack in our DFT code, 16 runs (158 atoms): 113 to 190 s each on 16 vCPUs (AMD EPYC, Intel Xeon)."]}